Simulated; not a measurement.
{"formula": "TlSr2TaO6", "space_group": "P2_1/c", "property": "spin–orbit splittings at the band edges", "method": {"name": "r²SCAN with spin–orbit coupling", "program": "dft", "known_error": "In our tests on 11 semiconductors with no atom heavier than tellurium, r²SCAN's split-off energies were typically 5% under the measured ones (in Carrier and Wei, arXiv:cond-mat/0403409), while its gaps are usually too narrow, and its spin splittings have had only one test against measurement (Sakano et al., arXiv:1205.3005)."}, "notes": ["The bands, and so the gap, were made self-consistent with spin–orbit coupling, with no atom moved.", "The crystal has an inversion, which with time reversal keeps every level twofold, so no band's spins are split.", "Coordinates of k are in the reciprocal axes of the conventional cell.", "The remaining notes are on the crystal's structure and ground state.", "The gap in r²SCAN is typically 20 to 30% too narrow, by our tests."], "values": {"r²SCAN_gap_without_the_coupling_eV": 2.8, "r²SCAN_gap_with_the_coupling_eV": 2.75, "valence_top_at": "zone-boundary point k = (0.5, 0, 0)", "conduction_bottom_at": "Γ", "valence_spin_splitting_meV": 0, "valence_spin_splitting_coefficient_α_eV_Å": 0, "conduction_spin_splitting_meV": 0, "conduction_spin_splitting_coefficient_α_eV_Å": 0}, "structure": {"cell": {"a": 5.786, "b": 5.888, "c": 10.042, "beta": 125.12}, "sites": [["Tl", "2a", 0, 0, 0], ["Sr", "4e", 0.2583, 0.0415, 0.749], ["Ta", "2d", 0.5, 0, 0.5], ["O", "4e", 0.1818, 0.0274, 0.2662], ["O", "4e", 0.2653, 0.693, 0.0413], ["O", "4e", 0.358, 0.2255, 0.0479]], "relaxed_in": "r²SCAN", "starting_structure": "a calculated one from the Alexandria database"}, "ground_state": {"method": "r²SCAN", "program": "dft", "energy_above_hull_meV_per_atom": 0, "magnetic_order": "none"}, "notes_on_the_results": {"notes": ["Without the coupling, neither edge is a threefold level that lies clear of the other bands, so no split-off energy is given."]}, "run_times": {"this_property": ["r²SCAN+SOC single point with band energies (20 atoms, 36 k-points, with a search for the band edges over many further k-points): 31 s on 16 vCPUs (Intel Xeon)."]}}